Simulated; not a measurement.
{"formula": "ZrMn6Sn4Ge2", "space_group": "P6/mmm", "property": "electric field gradients and quadrupole couplings", "method": {"name": "r²SCAN", "program": "dft", "known_error": "In our tests on 74 crystals, none a known magnet or with a U, 83 quadrupole couplings lay typically 10% from the measured ones, but small ones can be far off, and in four salts with nearly degenerate d orbitals Fe's Mössbauer splittings were mostly 1.6 to 3 times too large."}, "notes": ["The gradients are for atoms at rest. Vzz is the tensor's principal value of largest size. A coupling is the size of eQVzz/h, for the isotope's tabulated quadrupole moment Q (Stone, IAEA, INDC(NDS)-0833, 2021). A site's number counts its element's sites in the structure's order.", "Spin–orbit coupling is left out, which can move the gradients at and beside Sn. In our tests it moved some heavy elements' by next to nothing, and Bi's in Bi₂Se₃ by over half.", "The gradients are those of the magnetic state, whose order, uneven filling of the orbitals or slight distortion can give a site a gradient or an asymmetry that the structure's symmetry forbids. Where it makes a site's atoms differ, the largest is given. An NQR line leaves out the hyperfine field of that order, which would split it.", "The remaining notes are on the crystal's structure and ground state.", "r²SCAN puts grey tin, the reference for Sn, about 0.1 eV per atom too far below white tin, the metal (against the real difference in Mehl et al., arXiv:2010.07168). So a metal's formation energy can be about 0.1 eV too high for each Sn atom, as our fit to measured intermetallics also finds, with a wide scatter. That changes its energy above the hull only where elemental Sn is a competing phase.", "r²SCAN can give a metal moments that are too large, or that the real one lacks, and can choose the wrong order.", "r²SCAN's large moments on Mn made several metals' volumes over 5% too large in our tests."], "caution": "Some of these results are doubtful; see the notes after them.", "values": {"sites": {"Zr": {"Vzz_1e21_V_per_m2": -1.81, "asymmetry": 0.0, "isotope": "91Zr", "quadrupole_coupling_size_MHz": 7.7, "highest_NQR_line_MHz": 2.31}, "Mn": {"Vzz_1e21_V_per_m2": -4.28, "asymmetry": 0.76, "Vzz_axis": "at right angles to c", "isotope": "55Mn", "quadrupole_coupling_size_MHz": 34.2, "highest_NQR_line_MHz": 9.4}, "Sn1": {"Vzz_1e21_V_per_m2": -17.2, "asymmetry": 0.0}, "Sn2": {"Vzz_1e21_V_per_m2": -3.47, "asymmetry": 0.0}, "Ge": {"Vzz_1e21_V_per_m2": -7.91, "asymmetry": 0.0, "isotope": "73Ge", "quadrupole_coupling_size_MHz": 37.5, "highest_NQR_line_MHz": 6.24}}}, "structure": {"cell": {"a": 5.432, "c": 8.771}, "sites": [["Zr", "1a", 0, 0, 0], ["Mn", "6i", 0.5, 0, 0.2287], ["Sn", "2d", "1/3", "2/3", 0.5], ["Sn", "2e", 0, 0, 0.3309], ["Ge", "2c", "1/3", "2/3", 0]], "relaxed_in": "r²SCAN", "starting_structure": "a guess, made by putting other elements into another crystal's structure, and relaxing or resizing it with learned potentials"}, "ground_state": {"method": "r²SCAN", "program": "dft", "energy_above_hull_meV_per_atom": 34, "magnetic_order": "antiferromagnetic"}, "notes_on_the_results": {"notes": ["By Löwdin's projections, Mn's d orbitals hold 5.78 electrons, and dxy + dx²−y² − (dxz + dyz)/2 − dz² is −0.10, with z along the axis of Vzz. These counts move charge from anions to cations, so they compare only between sites with like neighbours, and to about 0.03 electron. A positive imbalance makes Vzz more positive, but uneven p orbitals, which aren't counted, often outweigh it.", "At Zr, Sn1, Sn2 and Ge, a coarser mesh of k-points may change the gradient by up to a quarter, or by 0.04 × 10²¹ V/m² where it is small."]}, "run_times": {"this_property": ["r²SCAN single point with electric field gradients, 2 runs (26 atoms, spin-polarised): 27 s (192 k-points) and 38 s (300 k-points) on 16 vCPUs (AMD EPYC).", "r²SCAN single point (26 atoms, 300 k-points, spin-polarised): 56 s on 16 vCPUs (AMD EPYC).", "Together these used 32 vCPU-minutes."]}}